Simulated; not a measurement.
{"material": "amorphous Al₀.₇Hf₀.₃O₁.₂N₀.₃ on monolayer MoS₂", "family": "amorphous insulators on monolayer channels", "design": {"channel": "MoS2", "host": "Al", "guest": "Hf", "share": 0.3, "nitrogen": 0.2}, "what": "one periodic stack of amorphous Al₀.₇Hf₀.₃O₁.₂N₀.₃ and monolayer MoS₂, with two interfaces", "formula": "Al37Hf16Mo12H8N17O66S24", "method": "A stack is periodic, with one perfect trigonal prismatic sheet of 12 formula units between the two faces of a film of the insulator. The film was melted and quenched alone by the learned potential PET-MAD, with every mass set to 25 u, and four hydrogens on each face, which extra anions balance (two H₂O in an oxide). Restraints kept it within 21 Å, the anions apart, and each hydrogen on an anion near its face. That potential, with D3's dispersion, laid the sheet on the film and set the stack's height. Then r²SCAN+rVV10 relaxed its atoms for up to about eight steps at Γ, and r²SCAN at one other k-point lined up the sheet and the film's middle by the potentials at their atoms. The insulator's edges are medians over 6 cells of the glass alone, which PET-MAD quenched and r²SCAN relaxed. They are from PBE0 with 1/ε∞ of exact exchange, in one snapshot of PET-MAD's zero-point and 300 K vibrations. The sheet is cut from the 2H crystal, as r²SCAN+rVV10 relaxes that. Its edges are the free sheet's in HSE06, each moved as spin–orbit coupling moves r²SCAN's. The code is our DFT code, but for the crystal, the spin–orbit shifts and the glass's ε∞, which are VASP's.", "check_against_measurements": {"summary": "This method failed its check, against 20 barriers for holes by photoemission on MoS₂ and WS₂ of one or more layers. A change of insulator was 1.31 eV off (root mean square), where 0.5 was allowed and predicting no change gives 1.28. The values were 1.0 eV off, and the worst, one each of TiO₂ and ZnO, 2.5 eV. Three changes of channel on silica were 0.95 eV off, against 0.57. Six conduction edges by internal photoemission were from 0.4 eV too low to 1.4 eV too high. These figures are from before hydrogen was tethered to the anions in the melt. The channel's gap, which the barrier for electrons subtracts, is unchecked, as are the density, the permittivity and the bonds.", "properties": {}}, "caveats": ["The barriers rest on the dipoles of the film's faces, which the potential and the assumed amount of hydrogen set, and the standard errors leave that out. The potential feels no long-range field, and nothing keeps a film unpolarised. So a stack's barriers are for the film's middle, between faces whose own can differ by 2 eV. An insulator that is grown on a sheet may meet it quite differently, and its screening of the sheet's gap isn't included.", "A stack has a gap if r²SCAN gives it over 0.3 eV at its one k-point. The others are averaged in, and the mean is unsound if they are the majority.", "By our own rule, a cell is partly crystallised if its cations' strongest Bragg peak is over half a perfect crystal's. Glassy ones have 0.15 to 0.4 of it, and some lie between.", "The hybrid's gaps of these glasses can miss those of real films by about 2 eV either way. Silica's is 9.9 eV against a measured 8.9 (Afanas'ev and Stesmans, 2000).", "The quick quench leaves defects in some films, such as molecules of water, or silicon with under four anions."], "against_photoemission": "This very pair wasn't compared. In the check's Al₀.₇₁Hf₀.₂₉O₁.₆₅ on multilayer MoS₂, the barrier for holes is 0.25 eV below one group's measured value. Nitrogen moves the valence edge, and this design may miss by another amount.", "this_stack": {"electron_barrier_ev": 1.711, "hole_barrier_ev": 1.564, "r2scan_gap_at_one_k_point_ev": 1.55}, "mean_of_all_stacks": {"electron_barrier_ev": 2.07, "hole_barrier_ev": 1.207, "percent_with_a_gap": 100.0}, "partly_crystallised": false, "strongest_bragg_peak_of_the_cations": 0.214, "closest_pair_across_without_hydrogen": {"atoms": "S–O", "angstrom": 3.12}, "hydrogens_on_no_anion": 0, "oxygens_with_two_or_more_hydrogens": 0, "quench_ps": 14.4, "structure_from_learned_potential": {"lattice_angstrom": [[11.0, 0.0, 0.0], [-5.5, 9.526, 0.0], [0.0, 0.0, 26.15]], "sites_fractional": [["Mo", 0.1479, 0.643, 0.0504], ["S", 0.8154, 0.309, 0.9903], ["S", 0.8141, 0.3101, 0.1093], ["Mo", 0.313, 0.975, 0.0497], ["S", 0.9828, 0.6446, 0.9908], ["S", 0.9802, 0.6429, 0.1095], ["Mo", 0.1471, 0.1425, 0.0503], ["S", 0.8152, 0.8109, 0.9906], ["S", 0.8141, 0.8093, 0.1095], ["Mo", 0.3142, 0.4767, 0.0503], ["S", 0.9811, 0.143, 0.991], ["S", 0.9813, 0.1436, 0.1098], ["Mo", 0.481, 0.8099, 0.0506], ["S", 0.1478, 0.4767, 0.9909], ["S", 0.1473, 0.4765, 0.1098], ["Mo", 0.4797, 0.308, 0.0489], ["S", 0.147, 0.9765, 0.9907], ["S", 0.1476, 0.9765, 0.1097], ["Mo", 0.6477, 0.6436, 0.0496], ["S", 0.3126, 0.3096, 0.9905], ["S", 0.3151, 0.3097, 0.1093], ["Mo", 0.8148, 0.9765, 0.0503], ["S", 0.4806, 0.6445, 0.9911], ["S", 0.4818, 0.6432, 0.1098], ["Mo", 0.6477, 0.1424, 0.0498], ["S", 0.3145, 0.8088, 0.9909], ["S", 0.314, 0.8099, 0.1097], ["Mo", 0.8151, 0.476, 0.0493], ["S", 0.4804, 0.1412, 0.99], ["S", 0.4795, 0.1417, 0.1084], ["Mo", 0.9813, 0.8103, 0.0502], ["S", 0.6478, 0.4765, 0.9897], ["S", 0.6467, 0.4744, 0.1073], ["Mo", 0.9813, 0.3096, 0.0502], ["S", 0.6478, 0.9753, 0.9909], ["S", 0.6483, 0.9771, 0.1098], ["O", 0.1312, 0.5841, 0.4506], ["Al", 0.571, 0.3106, 0.6564], ["Al", 0.7004, 0.1691, 0.4546], ["O", 0.1427, 0.295, 0.6208], ["O", 0.9661, 0.391, 0.3319], ["Al", 0.5638, 0.5842, 0.3652], ["Al", 0.0287, 0.67, 0.4571], ["O", 0.438, 0.2318, 0.7996], ["Al", 0.3052, 0.3476, 0.2986], ["O", 0.5703, 0.4745, 0.6411], ["O", 0.6005, 0.4823, 0.5214], ["O", 0.6668, 0.0241, 0.6175], ["O", 0.8766, 0.2976, 0.4779], ["O", 0.6853, 0.6301, 0.3184], ["O", 0.5372, 0.254, 0.3334], ["O", 0.8101, 0.0285, 0.4465], ["Al", 0.3072, 0.8423, 0.3027], ["N", 0.5943, 0.2674, 0.4514], ["Hf", 0.1466, 0.1972, 0.5491], ["Hf", 0.674, 0.8346, 0.4684], ["Hf", 0.3553, 0.3787, 0.6358], ["Al", 0.0937, 0.2906, 0.7925], ["N", 0.3694, 0.231, 0.6837], ["Al", 0.9269, 0.2578, 0.5388], ["O", 0.8429, 0.5878, 0.5855], ["O", 0.4497, 0.7957, 0.2874], ["Al", 0.8065, 0.4977, 0.8198], ["O", 0.8076, 0.0053, 0.317], ["N", 0.6031, 0.8478, 0.5371], ["O", 0.7519, 0.401, 0.6738], ["O", 0.0575, 0.014, 0.2625], ["O", 0.3312, 0.491, 0.2646], ["N", 0.259, 0.8821, 0.6455], ["N", 0.799, 0.8276, 0.6204], ["N", 0.2976, 0.9398, 0.2413], ["O", 0.2556, 0.5422, 0.361], ["Hf", 0.9819, 0.5916, 0.3288], ["Al", 0.4936, 0.9253, 0.5217], ["Al", 0.9867, 0.0968, 0.4285], ["Al", 0.6891, 0.1781, 0.5861], ["O", 0.5503, 0.7322, 0.8012], ["O", 0.2812, 0.062, 0.4084], ["N", 0.8136, 0.7832, 0.5001], ["O", 0.1871, 0.9041, 0.3234], ["N", 0.1337, 0.1622, 0.767], ["Hf", 0.7384, 0.2817, 0.3333], ["O", 0.6464, 0.114, 0.5216], ["Al", 0.059, 0.4011, 0.4619], ["Hf", 0.2153, 0.8827, 0.5674], ["O", 0.533, 0.1251, 0.673], ["N", 0.5853, 0.0578, 0.8002], ["O", 0.12, 0.2491, 0.317], ["Hf", 0.3071, 0.7226, 0.6666], ["Hf", 0.4873, 0.2513, 0.5253], ["Hf", 0.9379, 0.5067, 0.6276], ["O", 0.174, 0.6588, 0.2939], ["O", 0.293, 0.9911, 0.7419], ["Al", 0.635, 0.7987, 0.7435], ["O", 0.9536, 0.6659, 0.6769], ["Al", 0.9793, 0.9605, 0.6347], ["O", 0.492, 0.8923, 0.456], ["O", 0.9535, 0.0917, 0.67], ["Al", 0.7787, 0.6166, 0.528], ["O", 0.3136, 0.2097, 0.2675], ["Al", 0.7215, 0.454, 0.4371], ["Hf", 0.279, 0.5764, 0.5532], ["Al", 0.9776, 0.2569, 0.6484], ["N", 0.1994, 0.4747, 0.7969], ["O", 0.0356, 0.7399, 0.3954], ["O", 0.6107, 0.0947, 0.2901], ["Al", 0.5915, 0.6224, 0.8345], ["O", 0.9561, 0.7198, 0.2739], ["O", 0.9181, 0.233, 0.7991], ["Hf", 0.4061, 0.8973, 0.7727], ["O", 0.3875, 0.0324, 0.5366], ["O", 0.5755, 0.28, 0.2123], ["Al", 0.5899, 0.2275, 0.8101], ["O", 0.2849, 0.7573, 0.8282], ["Al", 0.9804, 0.0339, 0.732], ["Al", 0.4806, 0.4875, 0.4774], ["O", 0.8167, 0.4573, 0.3835], ["Al", 0.1293, 0.9282, 0.382], ["O", 0.3706, 0.3064, 0.468], ["Al", 0.1036, 0.3715, 0.3549], ["O", 0.9815, 0.57, 0.8088], ["O", 0.3994, 0.5895, 0.4844], ["Al", 0.3149, 0.6163, 0.2961], ["O", 0.465, 0.5348, 0.8794], ["O", 0.0723, 0.0727, 0.4816], ["O", 0.1422, 0.6082, 0.6056], ["O", 0.0643, 0.2859, 0.415], ["O", 0.7327, 0.3589, 0.7725], ["O", 0.3773, 0.8567, 0.3663], ["O", 0.6788, 0.6834, 0.7176], ["N", 0.1205, 0.375, 0.5239], ["O", 0.5942, 0.2669, 0.5904], ["O", 0.0187, 0.0079, 0.3763], ["O", 0.088, 0.8089, 0.5022], ["O", 0.7317, 0.6007, 0.8278], ["O", 0.0362, 0.9248, 0.6969], ["O", 0.6027, 0.522, 0.4238], ["O", 0.3604, 0.5783, 0.6224], ["O", 0.908, 0.0928, 0.5585], ["Al", 0.1129, 0.8096, 0.7009], ["N", 0.2024, 0.7114, 0.7296], ["Hf", 0.4664, 0.1499, 0.2633], ["O", 0.8574, 0.5564, 0.4801], ["O", 0.7625, 0.1561, 0.7146], ["Al", 0.9934, 0.9062, 0.5146], ["O", 0.6811, 0.5611, 0.2116], ["Al", 0.6184, 0.0274, 0.6806], ["Al", 0.9867, 0.0611, 0.3131], ["Hf", 0.3689, 0.7173, 0.4159], ["N", 0.3504, 0.2917, 0.5691], ["O", 0.8059, 0.4622, 0.2863], ["N", 0.0937, 0.9854, 0.5776], ["Al", 0.824, 0.3388, 0.7219], ["Al", 0.1441, 0.6033, 0.7909], ["Al", 0.3516, 0.0557, 0.6772], ["Al", 0.7674, 0.5982, 0.2696], ["Al", 0.3043, 0.1753, 0.7556], ["Al", 0.7425, 0.9294, 0.5822], ["O", 0.9877, 0.3958, 0.6894], ["Hf", 0.7582, 0.6515, 0.6571], ["O", 0.6958, 0.3428, 0.863], ["N", 0.5566, 0.7436, 0.3893], ["Al", 0.7626, 0.0937, 0.7796], ["Al", 0.107, 0.8881, 0.2633], ["O", 0.4087, 0.4024, 0.3556], ["N", 0.5053, 0.8521, 0.7092], ["N", 0.8751, 0.3024, 0.598], ["O", 0.3211, 0.7752, 0.5414], ["Hf", 0.6137, 0.9363, 0.3382], ["O", 0.6905, 0.1277, 0.3866], ["O", 0.8004, 0.9584, 0.7582], ["Hf", 0.431, 0.2493, 0.4013], ["H", 0.2107, 0.1341, 0.2603], ["H", 0.6135, 0.3816, 0.2065], ["H", 0.6077, 0.5817, 0.208], ["H", 0.3187, 0.9082, 0.2073], ["H", 0.4667, 0.465, 0.9007], ["H", 0.3038, 0.5168, 0.8029], ["H", 0.6635, 0.3506, 0.8963], ["H", 0.3213, 0.7379, 0.8588]]}, "structure_after_r2scan": {"lattice_angstrom": [[11.0, 0.0, 0.0], [-5.5, 9.526, 0.0], [0.0, 0.0, 26.15]], "sites_fractional": [["Mo", 0.0507, 0.5583, 0.0286], ["S", 0.7175, 0.2242, 0.9694], ["S", 0.718, 0.2252, 0.0887], ["Mo", 0.2175, 0.8919, 0.0286], ["S", 0.8844, 0.5586, 0.9689], ["S", 0.8845, 0.5587, 0.0885], ["Mo", 0.0514, 0.0588, 0.0284], ["S", 0.7173, 0.7251, 0.9685], ["S", 0.7176, 0.7254, 0.0881], ["Mo", 0.2181, 0.3921, 0.0286], ["S", 0.8846, 0.0588, 0.9687], ["S", 0.8845, 0.0582, 0.0882], ["Mo", 0.3843, 0.725, 0.0289], ["S", 0.0511, 0.3918, 0.9688], ["S", 0.0512, 0.392, 0.0883], ["Mo", 0.3841, 0.2251, 0.0287], ["S", 0.0509, 0.8918, 0.9687], ["S", 0.0507, 0.8919, 0.0883], ["Mo", 0.5507, 0.5588, 0.0285], ["S", 0.218, 0.2256, 0.9687], ["S", 0.2176, 0.2252, 0.0884], ["Mo", 0.7177, 0.892, 0.0284], ["S", 0.3839, 0.5589, 0.9689], ["S", 0.3845, 0.5585, 0.0886], ["Mo", 0.5509, 0.0585, 0.029], ["S", 0.2177, 0.725, 0.969], ["S", 0.2174, 0.7251, 0.0884], ["Mo", 0.718, 0.3918, 0.0289], ["S", 0.3846, 0.0586, 0.9689], ["S", 0.3839, 0.0586, 0.0885], ["Mo", 0.8842, 0.725, 0.0285], ["S", 0.5507, 0.392, 0.9692], ["S", 0.5509, 0.3921, 0.0884], ["Mo", 0.8844, 0.2251, 0.0287], ["S", 0.5504, 0.8919, 0.9689], ["S", 0.5514, 0.8918, 0.0885], ["O", 0.1516, 0.6047, 0.4566], ["Al", 0.5967, 0.3385, 0.662], ["Al", 0.7217, 0.184, 0.4608], ["O", 0.1691, 0.322, 0.6261], ["O", 0.9851, 0.4085, 0.3392], ["Al", 0.5833, 0.601, 0.37], ["Al", 0.0495, 0.6908, 0.4633], ["O", 0.47, 0.257, 0.807], ["Al", 0.3236, 0.3658, 0.3052], ["O", 0.5947, 0.5031, 0.6478], ["O", 0.6227, 0.5014, 0.5267], ["O", 0.6949, 0.0504, 0.6246], ["O", 0.8981, 0.3163, 0.4844], ["O", 0.6958, 0.6362, 0.3202], ["O", 0.5543, 0.2705, 0.3387], ["O", 0.8295, 0.0483, 0.4535], ["Al", 0.3256, 0.8617, 0.3104], ["N", 0.6151, 0.2848, 0.4572], ["Hf", 0.1729, 0.2201, 0.5555], ["Hf", 0.6954, 0.8534, 0.4761], ["Hf", 0.3792, 0.4022, 0.6433], ["Al", 0.1284, 0.3167, 0.8005], ["N", 0.4, 0.2579, 0.6908], ["Al", 0.9511, 0.2802, 0.5456], ["O", 0.8649, 0.6125, 0.5925], ["O", 0.4666, 0.8144, 0.2944], ["Al", 0.8436, 0.5269, 0.8268], ["O", 0.827, 0.0244, 0.3238], ["N", 0.6264, 0.87, 0.5449], ["O", 0.7765, 0.4303, 0.6807], ["O", 0.0742, 0.0306, 0.2686], ["O", 0.3467, 0.509, 0.2719], ["N", 0.2871, 0.9074, 0.6527], ["N", 0.8215, 0.8518, 0.6313], ["N", 0.3147, 0.9558, 0.2478], ["O", 0.2759, 0.5619, 0.3685], ["Hf", 0.9969, 0.6065, 0.3353], ["Al", 0.5172, 0.9482, 0.528], ["Al", 0.0066, 0.116, 0.4354], ["Al", 0.7128, 0.2026, 0.5932], ["O", 0.5899, 0.7735, 0.809], ["O", 0.3019, 0.0798, 0.4161], ["N", 0.8364, 0.8048, 0.507], ["O", 0.2107, 0.9306, 0.33], ["N", 0.167, 0.188, 0.7747], ["Hf", 0.7569, 0.2981, 0.3388], ["O", 0.6676, 0.1373, 0.5288], ["Al", 0.0798, 0.4216, 0.468], ["Hf", 0.2367, 0.8963, 0.5745], ["O", 0.5631, 0.1536, 0.6785], ["N", 0.6184, 0.0858, 0.806], ["O", 0.139, 0.2673, 0.3235], ["Hf", 0.337, 0.75, 0.6733], ["Hf", 0.5102, 0.2693, 0.5316], ["Hf", 0.9639, 0.5348, 0.6328], ["O", 0.1922, 0.6784, 0.3022], ["O", 0.3269, 0.0198, 0.7489], ["Al", 0.6664, 0.8312, 0.7494], ["O", 0.9806, 0.6909, 0.6841], ["Al", 0.0054, 0.9837, 0.6424], ["O", 0.5216, 0.9174, 0.462], ["O", 0.9871, 0.1205, 0.6772], ["Al", 0.7997, 0.6361, 0.5343], ["O", 0.3332, 0.2292, 0.2734], ["Al", 0.7415, 0.4723, 0.4434], ["Hf", 0.3028, 0.5987, 0.5592], ["Al", 0.0047, 0.2827, 0.6546], ["N", 0.2343, 0.502, 0.8019], ["O", 0.0555, 0.7594, 0.4013], ["O", 0.6291, 0.1129, 0.2958], ["Al", 0.6262, 0.6386, 0.8195], ["O", 0.9743, 0.7364, 0.2808], ["O", 0.9525, 0.2554, 0.8091], ["Hf", 0.4383, 0.925, 0.7797], ["O", 0.4096, 0.0508, 0.5446], ["O", 0.5835, 0.2794, 0.2122], ["Al", 0.6245, 0.2554, 0.8158], ["O", 0.319, 0.7871, 0.8357], ["Al", 0.0138, 0.0619, 0.7391], ["Al", 0.5013, 0.5049, 0.4832], ["O", 0.8331, 0.4755, 0.3887], ["Al", 0.1493, 0.948, 0.389], ["O", 0.3903, 0.3233, 0.4752], ["Al", 0.124, 0.3906, 0.3616], ["O", 0.0192, 0.5966, 0.8195], ["O", 0.426, 0.6123, 0.4906], ["Al", 0.3327, 0.6357, 0.3033], ["O", 0.4739, 0.4911, 0.8382], ["O", 0.093, 0.0931, 0.4884], ["O", 0.1672, 0.6439, 0.609], ["O", 0.0848, 0.3045, 0.4216], ["O", 0.772, 0.3863, 0.78], ["O", 0.3974, 0.8777, 0.3739], ["O", 0.6964, 0.6975, 0.7301], ["N", 0.1446, 0.3988, 0.53], ["O", 0.6204, 0.2947, 0.5963], ["O", 0.0383, 0.0271, 0.383], ["O", 0.1092, 0.8287, 0.5087], ["O", 0.779, 0.6395, 0.8296], ["O", 0.0651, 0.9495, 0.7045], ["O", 0.6222, 0.5394, 0.4292], ["O", 0.3804, 0.6031, 0.6299], ["O", 0.9331, 0.1162, 0.5662], ["Al", 0.1414, 0.8343, 0.7084], ["N", 0.2342, 0.7389, 0.7369], ["Hf", 0.4836, 0.1657, 0.2687], ["O", 0.8781, 0.5764, 0.486], ["O", 0.795, 0.1858, 0.7212], ["Al", 0.0174, 0.9276, 0.5219], ["O", 0.7164, 0.5697, 0.2109], ["Al", 0.6492, 0.057, 0.6876], ["Al", 0.006, 0.0797, 0.3195], ["Hf", 0.3918, 0.7391, 0.4231], ["N", 0.3757, 0.315, 0.5767], ["O", 0.8248, 0.4758, 0.2909], ["N", 0.1171, 0.0047, 0.5845], ["Al", 0.8527, 0.3676, 0.7264], ["Al", 0.18, 0.6307, 0.7986], ["Al", 0.381, 0.0818, 0.6836], ["Al", 0.7859, 0.6102, 0.2721], ["Al", 0.3359, 0.2015, 0.7624], ["Al", 0.7671, 0.9527, 0.5901], ["O", 0.0163, 0.4256, 0.6944], ["Hf", 0.7818, 0.6754, 0.6669], ["O", 0.7172, 0.3765, 0.8689], ["N", 0.5773, 0.7619, 0.3947], ["Al", 0.7971, 0.1233, 0.7866], ["Al", 0.1249, 0.9058, 0.2706], ["O", 0.4264, 0.4185, 0.3622], ["N", 0.5352, 0.8805, 0.7154], ["N", 0.9001, 0.3282, 0.6047], ["O", 0.3442, 0.7953, 0.5439], ["Hf", 0.6326, 0.9546, 0.3447], ["O", 0.7108, 0.1462, 0.3924], ["O", 0.8326, 0.9878, 0.7631], ["Hf", 0.4514, 0.2668, 0.4076], ["H", 0.2314, 0.155, 0.2656], ["H", 0.633, 0.3816, 0.2059], ["H", 0.6475, 0.5951, 0.2015], ["H", 0.3381, 0.9256, 0.2141], ["H", 0.4725, 0.4013, 0.8357], ["H", 0.3361, 0.5329, 0.8117], ["H", 0.6616, 0.3945, 0.8929], ["H", 0.3551, 0.769, 0.8666]]}, "definitions": "The barrier for holes is the channel's valence edge less the insulator's, and that for electrons is the insulator's conduction edge less the channel's. By our own rule, the glass's valence edge passes over one filled level for every 20 anions, which in oxides usually puts it 0.2 to 0.7 eV under the highest, and with nitrogen can put it further. Its conduction edge passes over up to as many empty levels that are spread over fewer than ten atoms.", "run_times": ["r²SCAN and HSE06 on the channel in our DFT code, 2 runs (3 to 12 atoms): 8 to 30 s each on 16 vCPUs (AMD EPYC, Intel Xeon).", "melt, quench and vibrations of the glass with PET-MAD, 6 runs (115 atoms): 2,195 to 2,621 s each on 4 vCPUs (AMD EPYC).", "r²SCAN relaxation of the glass in our DFT code, 6 runs (115 atoms): 187 to 512 s each on 16 vCPUs (AMD EPYC, Intel Xeon).", "levels of the glass in our DFT code, once with HSE06 and twice with dielectric-dependent PBE0, 6 runs (115 atoms): 289 to 539 s each on 16 vCPUs (AMD EPYC).", "melt and quench of the film with PET-MAD, 16 runs (144 atoms): 1,880 to 2,794 s each on 4 vCPUs (AMD EPYC).", "relaxation of the sheet on the film with PET-MAD and D3, 16 runs (180 atoms): 492 to 664 s each on 4 vCPUs (AMD EPYC).", "r²SCAN+rVV10 relaxation of the stack in our DFT code, 16 runs (180 atoms): 69 to 248 s each on 16 vCPUs (AMD EPYC, Intel Xeon)."]}